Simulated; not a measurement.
{"formula": "Sc3Cu4Ge2Si2", "space_group": "Immm", "property": "optical response and colour of a metal", "method": {"name": "r²SCAN", "program": "dft", "known_error": "In our tests on 21 metals, its reflectance near 633 nm missed the measured one by 4 percentage points in the median, but by 19 to 28 in copper, TiN and AuAl₂, and in an earlier test by 38 in VN."}, "notes": ["The spectrum is that of independent particles, without local fields or spin–orbit coupling. The free electrons' damping isn't calculated, but taken as 0.1 eV. The transitions between bands are smeared by 0.1 eV, and their lifetimes, which would smooth peaks and dips, are left out.", "A reflectance is a flat surface's at normal incidence, and the colour is that of its mirror reflection in daylight. They and ε are means over polarisations. The film is free-standing and has that mean ε, and the sunlight is AM1.5G. The sphere is far smaller than the wavelength, and a value for a range is a mean over photon energy.", "r²SCAN puts the filled d bands of Cu too high, so any transitions from them begin too low, in a true metal by some tenths of an eV.", "The lowest plasmon is taken as the first energy at which ε₁ rises through zero with an ε₂ under 2, or under 5 if that zero is sharp. The strongest peak of energy loss can lie far higher. Over 8 eV ε₁ often grazes zero, so the plasmon can be many eV wide, and another zero could have counted. Its energy hasn't been tested against measurement."], "values": {"unscreened_plasma_energy_of_free_electrons_eV": 3.15, "least_unscreened_plasma_energy_over_polarisations_eV": 2.35, "polarisation_of_plasmon_and_onset": "along a", "lowest_plasmon_eV": 16.65, "interband_onset_eV": null, "reflectance_percent": {"450 nm": 50, "550 nm": 50, "633 nm": 50, "650 nm": 50}, "permittivity_at_633_nm": {"ε1": 10, "ε2": 21}, "interband_ε2": {"0.5 eV": 39, "0.75 eV": 21, "1 eV": 18, "1.25 eV": 16, "1.5 eV": 17, "2 eV": 21, "3 eV": 18, "5 eV": 9.8}, "colour_CIELAB": {"L*": 76, "a*": 1, "b*": 1, "C*": 1}, "sunlight_absorbed_by_an_opaque_piece_percent": 50, "daylight_through_a_10_nm_film_percent": 21, "width_of_hyperbolic_range_eV": 0.0, "absorption_of_a_small_sphere_in_water_um2_per_um3": {"400 to 700 nm": 11, "700 to 1350 nm": 4.9}, "mean_interband_ε2_from_800_to_2500_nm": 20}, "structure": {"cell": {"a": 3.954, "b": 6.444, "c": 13.167}, "sites": [["Sc", "2a", 0, 0, 0], ["Sc", "4j", 0.5, 0, 0.3726], ["Cu", "8l", 0, 0.3061, 0.3232], ["Ge", "4h", 0, 0.1948, 0.5], ["Si", "4i", 0, 0, 0.2166]], "relaxed_in": "r²SCAN", "starting_structure": "a calculated one from the Open Quantum Materials Database"}, "ground_state": {"method": "r²SCAN", "program": "dft", "energy_above_hull_meV_per_atom": 0, "magnetic_order": "none"}, "notes_on_the_results": {"notes": ["The free electrons' plasma energy is 3.15 eV (3.7 along a, 3.2 along b and 2.4 along c). The plasmon is given for light polarised along a, where the crystal conducts best. That polarisation's ε₁ first rises through zero at 1.09 eV, but with an ε₂ of 16 that is too damped to count as a plasmon. The lowest zero that is sharp, or has little loss, is the plasmon at 16.65 eV.", "Up to 8 eV, the mean ε₂ of the transitions between bands has a local peak of 21 at 2.0 eV. For light polarised along a, the ε₂ of the transitions between bands is already over 1 at 0.3 eV, the lowest energy that is looked at, so no onset is given. A clear window, in which it stays under 1 just above the plasmon, is looked for only where the plasmon lies under 5 eV.", "At 633 nm, depending on the polarisation, it reflects 49% along a, 51% along b and 51% along c, a contrast of 2 points.", "The absorption of a small sphere of it in water has no strong, clear peak between 0.5 and 5 eV, but rises to 54 μm² per μm³ by 5 eV. The sphere's plasmon needs ε₁ near −3.5 and a small ε₂.", "From 3.11 eV to 4.84 eV, ε₁ is negative for one polarisation and positive for another, and that is the widest of several such stretches. But to count as hyperbolic it has to be larger in size than ε₂ in both, and no such range is 0.05 eV wide. Within that stretch it comes nearest at 4.56 eV, where ε is −2.3 + 9.8i along a, 1.7 + 9.7i along b and −4.1 + 11i along c."]}, "run_times": {"this_property": ["r²SCAN single point with independent-particle optics (11 atoms, 432 k-points, 140 bands, k·p interpolation between the k-points): 2.1 min on 4 vCPUs (AMD EPYC)."]}}